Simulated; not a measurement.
{"series": "Ions by the loss of H from BHₙ(NMe3), in the gas", "what_changes": "the number of H ligands, n", "about": "These values are gathered from the members' own records, and the series may have further members that aren't given here. A pair of members is compared in the methods that have both. The methods disagree on it if two put it in opposite orders, each by more than any stated margin, and it's otherwise too close to tell if one is within that margin. Signs are counted likewise. A percentage is null where the mean size is within the margin. Agreement between methods doesn't show that they're right.", "quantities": [{"quantity": "the threshold at 0 K of dissociative attachment, with the electron on what is lost, in eV", "methods_and_checks": ["A threshold is the least energy that an electron has to bring for the parts at rest, with no barrier or resonance calculated, and a negative one means that the step gives out energy. Single points in PySCF, in a triple-zeta basis with diffuse functions (quadruple zeta for CCSD(T)), on ωB97X-D3(BJ) structures, with a shared spin–orbit shift and, unless the value is vertical, zero-point energy. A member may never have been made. Each ion has the lowest form that any start reached. Other isomers weren't searched for, and may lie lower. Thresholds of attachment aren't checked against measurements."], "members": [{"member": "e⁻ + BH(NMe3) → B(NMe3) + H⁻", "note": "The methods disagree on the spin of BH(NMe3): the triplet is lower in r²SCAN-D4, by up to 0.16 eV. The relaxed BH(NMe3) is taken as the singlet in every method.", "ωB97M-V": 2.93, "PBE0-D3(BJ)": 2.88, "r²SCAN-D4": 2.77, "B2GP-PLYP-D3(BJ)": 3.06, "CCSD(T)": 2.92}, {"member": "e⁻ + BH2(NMe3) → BH(NMe3) + H⁻", "note": "The methods disagree on the spin of BH(NMe3): the triplet is lower in r²SCAN-D4, by up to 0.16 eV. The relaxed BH(NMe3) is taken as the singlet in every method.", "ωB97M-V": 3.3, "PBE0-D3(BJ)": 3.68, "r²SCAN-D4": 3.72, "B2GP-PLYP-D3(BJ)": 3.64, "CCSD(T)": 3.34}, {"member": "e⁻ + BH3(NMe3) → BH2(NMe3) + H⁻", "ωB97M-V": 3.63, "PBE0-D3(BJ)": 3.57, "r²SCAN-D4": 3.43, "B2GP-PLYP-D3(BJ)": 3.76, "CCSD(T)": 3.61}], "agreement": {"margin": 0.05, "all methods": {"on_each_member's_sign": {"agree": 3, "disagree": 0}, "on_each_pair's_order": {"agree": 2, "disagree": 1}}, "PBE0-D3(BJ) against ωB97M-V": {"on_each_member's_sign": {"agree": 3, "disagree": 0}, "on_each_pair's_order": {"agree": 2, "disagree": 1}, "mean_difference": 0.09, "mean_absolute_difference_as_percent_of_the_mean_size": 5.0, "mean_absolute_difference_in_changes_between_members_as_percent_of_their_mean_size": 62.9}, "r²SCAN-D4 against ωB97M-V": {"on_each_member's_sign": {"agree": 3, "disagree": 0}, "on_each_pair's_order": {"agree": 2, "disagree": 1}, "mean_difference": 0.02, "mean_absolute_difference_as_percent_of_the_mean_size": 7.9, "mean_absolute_difference_in_changes_between_members_as_percent_of_their_mean_size": 88.6}, "B2GP-PLYP-D3(BJ) against ωB97M-V": {"on_each_member's_sign": {"agree": 3, "disagree": 0}, "on_each_pair's_order": {"agree": 3, "disagree": 0}, "mean_difference": 0.2, "mean_absolute_difference_as_percent_of_the_mean_size": 6.1, "mean_absolute_difference_in_changes_between_members_as_percent_of_their_mean_size": 30.0}, "CCSD(T) against ωB97M-V": {"on_each_member's_sign": {"agree": 3, "disagree": 0}, "on_each_pair's_order": {"agree": 3, "disagree": 0}, "mean_difference": 0.00333, "mean_absolute_difference_as_percent_of_the_mean_size": 0.7, "mean_absolute_difference_in_changes_between_members_as_percent_of_their_mean_size": 8.6}}}, {"quantity": "the threshold at 0 K of dissociative ionisation, in eV", "methods_and_checks": ["A threshold is the least energy that an electron has to bring for the parts at rest, with no barrier or resonance calculated, and a negative one means that the step gives out energy. Single points in PySCF, in a triple-zeta basis with diffuse functions (quadruple zeta for CCSD(T)), on ωB97X-D3(BJ) structures, with a shared spin–orbit shift and, unless the value is vertical, zero-point energy. A member may never have been made. Each ion has the lowest form that any start reached. Other isomers weren't searched for, and may lie lower. The check that follows covers only the members that are marked as within it. On 16 measured thresholds of dissociative ionisation (of halomethanes, three hydrides and three carbonyls), ωB97M-V is off by a mean of 0.25 eV (2.1%), which passes the limit of 3% that was set beforehand, as do its trends."], "members": [{"member": "e⁻ + BH(NMe3) → B(NMe3)⁺ + H + 2 e⁻", "note": "The methods disagree on the spin of BH(NMe3): the triplet is lower in r²SCAN-D4, by up to 0.16 eV. The relaxed BH(NMe3) is taken as the singlet in every method.", "ωB97M-V": 8.74, "PBE0-D3(BJ)": 8.81, "r²SCAN-D4": 8.9, "B2GP-PLYP-D3(BJ)": 8.72, "CCSD(T)": 8.75}, {"member": "e⁻ + BH2(NMe3) → BH(NMe3)⁺ + H + 2 e⁻", "ωB97M-V": 9.77, "PBE0-D3(BJ)": 9.72, "r²SCAN-D4": 9.79, "B2GP-PLYP-D3(BJ)": 9.63, "CCSD(T)": 9.8}, {"member": "e⁻ + BH3(NMe3) → BH2(NMe3)⁺ + H + 2 e⁻", "ωB97M-V": 9.44, "PBE0-D3(BJ)": 9.41, "r²SCAN-D4": 9.47, "B2GP-PLYP-D3(BJ)": 9.31, "CCSD(T)": 9.47}], "agreement": {"margin": 0.05, "all methods": {"on_each_member's_sign": {"agree": 3, "disagree": 0}, "on_each_pair's_order": {"agree": 3, "disagree": 0}}, "PBE0-D3(BJ) against ωB97M-V": {"on_each_member's_sign": {"agree": 3, "disagree": 0}, "on_each_pair's_order": {"agree": 3, "disagree": 0}, "mean_difference": -0.00333, "mean_absolute_difference_as_percent_of_the_mean_size": 0.5, "mean_absolute_difference_in_changes_between_members_as_percent_of_their_mean_size": 11.7}, "r²SCAN-D4 against ωB97M-V": {"on_each_member's_sign": {"agree": 3, "disagree": 0}, "on_each_pair's_order": {"agree": 3, "disagree": 0}, "mean_difference": 0.07, "mean_absolute_difference_as_percent_of_the_mean_size": 0.8, "mean_absolute_difference_in_changes_between_members_as_percent_of_their_mean_size": 13.6}, "B2GP-PLYP-D3(BJ) against ωB97M-V": {"on_each_member's_sign": {"agree": 3, "disagree": 0}, "on_each_pair's_order": {"agree": 3, "disagree": 0}, "mean_difference": -0.0967, "mean_absolute_difference_as_percent_of_the_mean_size": 1.0, "mean_absolute_difference_in_changes_between_members_as_percent_of_their_mean_size": 11.7}, "CCSD(T) against ωB97M-V": {"on_each_member's_sign": {"agree": 3, "disagree": 0}, "on_each_pair's_order": {"agree": 3, "disagree": 0}, "mean_difference": 0.0233, "mean_absolute_difference_as_percent_of_the_mean_size": 0.3, "mean_absolute_difference_in_changes_between_members_as_percent_of_their_mean_size": 1.9}}}]}